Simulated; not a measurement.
{"formula": "C2H5LiS", "space_group": "P2_1/c", "property": "Bader charges", "method": {"name": "r²SCAN+rVV10, with Bader's analysis of the density", "program": "our DFT code", "known_error": "In our tests on over 100 crystals, our DFT code's and VASP's mean charges of an element differed by 0.01 e in the median, and by about 0.3 e at most, in perchlorates, where our DFT code's match a calculation with all the electrons."}, "notes": ["Sites are numbered by element in the order of the structure's list, and are given only where an element's atoms differ by 0.05 e or more.", "A Bader charge is not an oxidation state: in a salt it's usually smaller, and in an alloy it also counts how the atoms share the space.", "Our own script averages the atoms' charges, and gives any maximum of the density on a bond between two like atoms of a non-metal or metalloid to those atoms.", "The remaining notes are on the crystal's structure and ground state.", "The gap in r²SCAN+rVV10 is typically 20 to 30% too narrow, by our tests."], "structure": {"cell": {"a": 8.008, "b": 5.092, "c": 9.616, "beta": 102.57}, "sites": [["Li", "4e", 0.0062, 0.1473, 0.4034], ["C", "4e", 0.1869, 0.6907, 0.9696], ["C", "4e", 0.3421, 0.0861, 0.8149], ["H", "4e", 0.2579, 0.7295, 0.5715], ["H", "4e", 0.2722, 0.5502, 0.9331], ["H", "4e", 0.3096, 0.2388, 0.7335], ["H", "4e", 0.4181, 0.171, 0.9126], ["H", "4e", 0.4151, 0.5675, 0.276], ["S", "4e", 0.1423, 0.5497, 0.3452]], "relaxed_in": "r²SCAN+rVV10", "starting_structure": "a measured one from the Crystallography Open Database"}, "values": {"mean_charges_e": {"Li": 0.87, "C": -0.37, "H": 0.01, "S": -0.21}, "charges_of_unlike_sites_e": {"C1": -0.58, "C2": -0.16, "H1": -0.02, "H2": -0.02, "H3": 0.03, "H4": 0.04, "H5": 0.04}, "mean_basin_volumes_Å3": {"Li": 3.5, "C": 13.3, "H": 7.6, "S": 25.6}}, "ground_state": {"method": "r²SCAN+rVV10", "program": "our DFT code", "energy_above_hull_meV_per_atom": 265, "magnetic_order": "none"}, "notes_on_the_results": {"notes": ["The basins leave out 2% of the cell, where the density is under 0.001 electrons per bohr³.", "The remaining notes are on the crystal's structure and ground state.", "Its volume ends 6% smaller than in the measured structure from which it began. The calculation leaves out thermal and zero-point expansion."]}, "run_times": {"this_property": ["Our DFT code, r²SCAN+rVV10 single point with Bader charges (36 atoms, 100 k-points): 15 s on 16 vCPUs (AMD EPYC)."]}}